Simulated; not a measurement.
{"formula": "Mn2(HPO3)F2", "space_group": "Pnma", "property": "lattice thermal conductivity", "of": {"temperature_K": 600}, "method": {"name": "the phonons' Boltzmann equation with three-phonon, four-phonon and isotope scattering but none by spins, and wave-like tunnelling between branches, on forces from r²SCAN+U", "program": "The DFT code, phono3py 4.13 and FourPhonon 1.3, with our own scripts for the force constants", "known_error": "In our test of r²SCAN near 300 K on 7 crystals with such strongly damped phonons, it was typically a factor of 1.4 from the measured value, and mostly too low. None of those was a metal or a magnet, or held hydrogen."}, "notes": ["The conductivity is a mean over directions, for the perfect lattice as it is at 0 K, whether or not that survives to this temperature.", "The force constants were fitted to the forces in 40 randomly displaced supercells, with Born charges found by perturbation theory with PBEsol+U, on the crystal as relaxed in that, with a U of 3.9 eV on Mn.", "The forces are those of the antiferromagnetic state that was calculated, at 0 K. Heat that the spins carry is left out, and so is their scattering of phonons. That scattering would lower the lattice's part, above all where the spins are disordered. In our test at 300 K, MnF₂, MnO and MnTe, and NiO and Fe₂O₃ with a U, came out at 0.7 to 1.4 times their measured conductivities, but Cr₂O₃ at 3.4 times.", "The strongest bonds set the cubic forces' share, which says little of a loosely held atom.", "The carriers' medians are weighted by the heat that each mode carries, and that of the free path needn't be the product of the other two. These medians follow whichever modes still carry the heat, so more scattering can raise them.", "Branches are counted from the lowest at each wavevector.", "The phonons' mesh has 175 wavevectors, and a listed mode's share of the heat is that of all its equivalent wavevectors together. The modes nearest Γ also stand for the longer waves that the mesh misses, so their shares, and those of the lowest frequencies, depend on the mesh. The four-phonon rates are sampled at random, so the lifetime and share of a mode that is scattered mostly that way can be far off.", "Tunnelling between branches is in the conductivity, and is left out of the shares of the heat and of the medians.", "Hydrogen's zero-point motion is large, and its effect on the force constants is left out. In our test, r²SCAN gave LiH 1.5 times its measured conductivity, and NaH 3 times a pressed pellet's.", "An element's sites are numbered in the order in which the structure lists them.", "The heat capacity and the diffusivity too are the vibrations' alone.", "Wavevectors q are in the reciprocal axes of the conventional cell.", "The remaining notes are on the crystal's structure and ground state.", "In our tests on oxides of divalent Mn or Ni, the gap in r²SCAN with a U was mostly too narrow, by up to 1.8 eV.", "r²SCAN+U can choose the wrong magnetic order, or give one to a crystal that really has none."], "caution": "Some of these results are doubtful; see the notes after them.", "structure": {"cell": {"a": 7.586, "b": 10.234, "c": 5.53}, "sites": [["Mn", "8d", 0.0978, 0.0616, 0.2508], ["H", "4c", 0.2632, 0.25, 0.6865], ["P", "4c", 0.3356, 0.25, 0.9179], ["O", "4c", 0.1819, 0.25, 0.1012], ["O", "8d", 0.0518, 0.6265, 0.4419], ["F", "8d", 0.1547, 0.5453, 0.9277]], "relaxed_in": "r²SCAN+U (U = 1.7 eV on Mn)", "starting_structure": "a measured one from the Crystallography Open Database"}, "values": {"conductivity_W_per_m_K": 2.0, "conductivity_by_axis_W_per_m_K": {"a": 1.9, "b": 2.2, "c": 1.8}, "isotopically_pure_conductivity_W_per_m_K": 2.0, "conductivity_in_100_nm_grains_W_per_m_K": 1.8, "conductivity_by_axis_within_one_100_nm_grain_W_per_m_K": {"a": 1.7, "b": 1.9, "c": 1.6}, "frequency_below_which_heat_is_carried_in_100_nm_grains_cm-1": {"50%": 61, "90%": 218}, "percent_of_heat_by_the_lowest_three_branches_in_100_nm_grains": 64, "lattice_thermal_diffusivity_mm2_per_s": 0.66, "isochoric_heat_capacity_MJ_per_m3_K": 3.0, "heat_carriers": {"median_free_path_nm": 9.9, "median_speed_km_per_s": 2.7, "median_lifetime_ps": 3.5, "percent_of_heat_capacity_that_carries_half_the_heat": 0.58}, "frequency_below_which_heat_is_carried_cm-1": {"50%": 57, "90%": 189}, "percent_of_heat_by_frequency_cm-1": {"0 to 50": 43, "50 to 100": 36, "100 to 150": 7, "150 to 200": 4, "200 to 250": 2, "250 to 300": 1, "300 to 350": 1, "over 350": 5}, "percent_of_heat_by_branch": {"1": 24, "2": 25, "3": 21, "4": 4, "5": 4, "6": 1, "7 to 108": 22}, "modes_that_carry_the_most_heat": [{"branch": 2, "at": "q = (0, 1/5, 0)", "equivalent_wavevectors": 2, "frequency_cm-1": 21, "speed_km_per_s": 3.2, "lifetime_ps": 38, "percent_of_heat": 4.3}, {"branch": 3, "at": "q = (0, 0, 1/7)", "equivalent_wavevectors": 2, "frequency_cm-1": 40, "speed_km_per_s": 4.3, "lifetime_ps": 12, "percent_of_heat": 3.9}, {"branch": 3, "at": "q = (0, 1/5, 0)", "equivalent_wavevectors": 2, "frequency_cm-1": 42, "speed_km_per_s": 6.2, "lifetime_ps": 7.2, "percent_of_heat": 3.2}, {"branch": 2, "at": "q = (1/5, 0, 0)", "equivalent_wavevectors": 2, "frequency_cm-1": 28, "speed_km_per_s": 3.1, "lifetime_ps": 19, "percent_of_heat": 3.1}, {"branch": 3, "at": "q = (0, 1/5, 1/7)", "equivalent_wavevectors": 4, "frequency_cm-1": 57, "speed_km_per_s": 5.0, "lifetime_ps": 4.1, "percent_of_heat": 2.8}, {"branch": 3, "at": "q = (1/5, 1/5, 0)", "equivalent_wavevectors": 4, "frequency_cm-1": 61, "speed_km_per_s": 5.0, "lifetime_ps": 4.0, "percent_of_heat": 2.7}, {"branch": 1, "at": "q = (1/5, 1/5, 1/7)", "equivalent_wavevectors": 8, "frequency_cm-1": 37, "speed_km_per_s": 2.6, "lifetime_ps": 7.6, "percent_of_heat": 2.4}, {"branch": 3, "at": "q = (1/5, 0, 0)", "equivalent_wavevectors": 2, "frequency_cm-1": 48, "speed_km_per_s": 5.1, "lifetime_ps": 4.9, "percent_of_heat": 2.2}], "heat_capacity_weighted_anharmonic_linewidth_percent_of_frequency": 5.9, "that_linewidth_without_four_phonon_scattering_percent": 3.8, "cubic_forces_at_classical_thermal_displacements_percent_of_harmonic": 23, "four_phonon_percent_of_heat_carrying_phonons_scattering": 16, "tunnelling_percent_of_conductivity": 34}, "ground_state": {"method": "r²SCAN+U", "program": "dft", "energy_above_hull_meV_per_atom": 0, "magnetic_order": "antiferromagnetic"}, "notes_on_the_results": {"notes": ["The conductivity would be 22% higher without four-phonon scattering, and unchanged in the relaxation-time approximation.", "Our own correction for the longest sound waves, which phono3py's mesh samples poorly, gives 11% of the conductivity.", "The grains' walls are taken to scatter every phonon. The conductivity in grains includes 0.67 W/(m K) of tunnelling, which was calculated again with the walls' scattering added to the modes' widths. The values by axis within one grain include tunnelling.", "Tunnelling isn't calculated again for the mean values without four-phonon scattering and with one isotope of each element, but is held at 0.67 W/(m K).", "By the fitted force constants, the lowest optical mode at Γ is 72 cm⁻¹, moving the atoms mostly along c, with 65% of its kinetic energy on Mn, 19% on F and 12% on O (11% on O2); and the lowest mode of the waves that double the cell, at q = (0, 1/2, 0), is 48 cm⁻¹, moving the atoms mostly along c, with 54% of its kinetic energy on Mn, 18% on O (13% on O2), 17% on F and 11% on P. A mode can be low because its atoms are heavy, so these shares needn't show which atom is held most loosely.", "At 600 K its phonons are strongly damped. Heat then also shifts their frequencies, which is left out, and can change the value by a third or more.", "A separate calculation of its harmonic spectrum, by frozen waves, found no imaginary mode at its own wavevectors."]}, "run_times": {"this_property": ["Drawing of randomly displaced supercells: 2 s on 4 vCPUs (AMD EPYC).", "r²SCAN+U single point, 44 runs (spin-polarised): from 15 s (108 atoms, 3 k-points) to 1.9 min (180 atoms, 6 k-points) on 16 vCPUs, summing to 31 min.", "PBEsol+U single point (36 atoms, 24 k-points, spin-polarised): 29 s on 4 vCPUs (AMD EPYC).", "PBEsol+U single point (36 atoms, 96 k-points, spin-polarised): 23 s on 16 vCPUs (AMD EPYC).", "PBEsol+U relaxation (36 atoms, 24 k-points, spin-polarised, 6 steps): 23 s on 16 vCPUs (AMD EPYC).", "PBEsol+U single point with band energies, 2 runs (36 atoms, 96 k-points, spin-polarised): 35 s (bands at 40 k-points) and 50 s (bands at 74 k-points) on 16 vCPUs (AMD EPYC).", "PBEsol+U DFPT permittivity and Born charges with their ground state (36 atoms, 24 k-points, further k-points of its own for the field's response, spin-polarised): 78 s on 16 vCPUs (AMD EPYC).", "phono3py and FourPhonon, phonon Boltzmann transport with three-phonon scattering and randomly sampled four-phonon processes, after a fit of force constants to given forces (36 atoms, 175 three-phonon q-points): 6.2 min on 16 vCPUs (AMD EPYC).", "Together these used 11 vCPU-hours."]}}